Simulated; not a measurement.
{"formula": "Cs2HfF6", "space_group": "P-3m1", "property": "the optical frequencies, with the atoms that move in each", "method": {"name": "lattice dynamics at Γ, starting from the crystal as relaxed in HSE06", "program": "our DFT code", "run_in": "HSE06", "as_run": ["Our DFT code calculated the vibrations at Γ by perturbation theory in HSE06, for the relaxed crystal."], "in_general": "The harmonic frequencies at the zone centre of the primitive cell are calculated in the ground state's own method and magnetic order, for a metal or an insulator. They leave out the longitudinal shift, anharmonicity and the rest of the zone, so they can't show that a crystal is stable. Against 15 or more crystals' measurements, r²SCAN's and HSE06's highest frequency was typically 2 or 3% off, more if soft. Our DFT code gives the force constants, or VASP the forces on displaced atoms, from which our own scripts take them. The scripts impose the crystal's symmetry and the acoustic sum rule, and find the modes."}, "notes": ["Our DFT code calculated the vibrations at Γ by perturbation theory in HSE06, for the relaxed crystal."], "structure": {"cell": {"a": 6.475, "c": 5.091}, "sites": [["Cs", "2d", "1/3", "2/3", 0.3085], ["Hf", "1a", 0, 0, 0], ["F", "6i", 0.1492, 0.8508, 0.7822]], "relaxed_in": "HSE06", "starting_structure": "a measured one from the Crystallography Open Database"}, "values": {"lowest_optical_vibration_at_Γ_in_cm⁻¹": 46, "highest_vibration_at_Γ_without_the_longitudinal_shift_in_cm⁻¹": 579}, "notes_on_the_results": {"notes": ["Optical vibrations at Γ in cm⁻¹, each with the element that has the largest share of its kinetic energy: 46 (100% Cs), 48 (100% F), 49 (52% Cs), 60 (×2, 57% Cs), 63 (×2, 52% Cs), 63 (×2, 57% F), 132 (×2, 100% F), 146 (100% F), 167 (74% F), 200 (×2, 72% F), 232 (×2, 100% F), 245 (100% F), 459 (86% F), 465 (×2, 83% F), 471 (×2, 100% F), 579 (100% F). In a polar crystal these are the transverse frequencies.", "Each element's frequency in cm⁻¹, if one of its atoms moved in every primitive cell, all in step, with the other atoms held, as a root mean square over sites and directions: Cs 51, Hf 211 and F 301. The root mean square of all the frequencies at Γ, with the three acoustic ones as zero, is 257 cm⁻¹."]}, "run_times": {"this_calculation": ["Our DFT code, HSE06 DFPT Γ-point phonons with their ground state (9 atoms, 60 k-points): 4.6 min on 32 vCPUs (AMD EPYC)."]}}